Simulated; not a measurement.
{"formula": "Ba2TeS", "space_group": "P6_3/mmc", "property": "band gap", "method": {"name": "HSE06, without phonons or spin–orbit coupling, but for the values that name the coupling", "program": "dft", "known_error": "In our tests on 150 semiconductors to which it gave 1 to 4 eV, HSE06 missed the measured gap by 0.3 eV on average, and was up to about 1 eV too narrow in ionic ones."}, "notes": ["The change that spin–orbit coupling makes to the gap is from HSE06 made self-consistent with it.", "In our tests on 16 gaps under 4 eV, HSE06 with the coupling was 0.2 eV narrower than measured on average, and it can be 1 eV narrower in an ionic crystal."], "caution": "The crystal's structure or ground state is in some doubt; see the notes after the results.", "structure": {"cell": {"a": 4.691, "c": 15.849}, "sites": [["Ba", "4f", "1/3", "2/3", 0.6123], ["Te", "2c", "1/3", "2/3", 0.25], ["S", "2a", 0, 0, 0]], "relaxed_in": "r²SCAN+rVV10", "starting_structure": "a calculated one from the Alexandria database"}, "values": {"band_gap_eV": 2.31, "gap_type": "indirect", "valence_top_at": "Γ", "conduction_bottom_at": "M", "least_direct_gap_eV": 2.7, "least_direct_gap_at": "M", "band_gap_with_spin_orbit_eV": 2.05, "least_direct_gap_with_spin_orbit_eV": 2.6}, "ground_state": {"method": "r²SCAN+rVV10", "program": "dft", "energy_above_hull_meV_per_atom": 61, "band_gap_eV": 1.85, "band_gap_with_spin_orbit_eV": 1.62, "magnetic_order": "none"}, "notes_on_the_results": {"notes": ["The remaining notes are on the crystal's structure and ground state.", "Another structure of this formula, one from Alexandria in space group R-3m, lies 30 meV per atom below the crystal."]}, "run_times": {"this_property": ["HSE06 single point with band energies (8 atoms, 50 k-points, bands at 2 k-points): 19 s on 16 vCPUs (AMD EPYC).", "HSE06 single point (8 atoms, 32 k-points): 10 s on 16 vCPUs (Intel Xeon).", "HSE06+SOC single point (8 atoms, 32 k-points): 89 s on 16 vCPUs (Intel Xeon).", "Together these used 31 vCPU-minutes."]}}